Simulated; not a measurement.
{"formula": "InSi23", "space_group": "Pm-3n", "property": "lattice thermal conductivity", "of": {"temperature_K": 600}, "method": {"name": "the phonons' Boltzmann equation with three-phonon, four-phonon and isotope scattering but none by electrons, and wave-like tunnelling between branches, on forces from r²SCAN", "program": "The DFT code, phono3py 4.13 and FourPhonon 1.3, with our own scripts for the force constants", "known_error": "In our test on six metals, against the lattice's part in published calculations that have the electrons' scattering, three came within 15% and three were about 2 to 4 times too high, and four carbides and nitrides that we checked for their high values were 4 to 9 times too high."}, "notes": ["The conductivity is a mean over directions, for the perfect lattice as it is at 0 K, whether or not that survives to this temperature.", "The force constants were fitted to the forces in 24 randomly displaced supercells, without the long-range forces of Born charges, which need a gap.", "In r²SCAN the crystal has no gap, or one of under 0.1 eV. Heat that electrons carry, which is most of a good metal's, is left out, and so is their scattering of phonons. In our test, InAs, InSb and black phosphorus, whose calculated gaps are under 0.1 eV, came within 13% of their measured conductivities. Cu, TiC and θ-TaN came within 15% of the lattice's part in published calculations that have that scattering, but W was 4 times as high. Al was about 2 to 3.5 times as high as published even without it. TiN, HfN, TaC and NbC, which were checked for their high values, were 4 to 9 times as high as published lattice parts.", "The strongest bonds set the cubic forces' share, which says little of a loosely held atom.", "The carriers' medians are weighted by the heat that each mode carries, and that of the free path needn't be the product of the other two. These medians follow whichever modes still carry the heat, so more scattering can raise them.", "Branches are counted from the lowest at each wavevector.", "The phonons' mesh has 125 wavevectors, and a listed mode's share of the heat is that of all its equivalent wavevectors together. The modes nearest Γ also stand for the longer waves that the mesh misses, so their shares, and those of the lowest frequencies, depend on the mesh.", "Tunnelling between branches is in the conductivity, and is left out of the shares of the heat and of the medians.", "The grains' walls are taken to scatter every phonon.", "The heat capacity and the diffusivity too are the vibrations' alone.", "The supercells' electrons are smeared by 0.2 eV, which weakens any anomaly that comes from the Fermi surface.", "Wavevectors q are in the reciprocal axes of the conventional cell."], "structure": {"cell": {"a": 10.21}, "sites": [["In", "2a", 0, 0, 0], ["Si", "6c", 0.25, 0, 0.5], ["Si", "16i", 0.1836, 0.1836, 0.1836], ["Si", "24k", 0, 0.3083, 0.1173]], "relaxed_in": "r²SCAN", "starting_structure": "a calculated one from the Alexandria database"}, "values": {"conductivity_W_per_m_K": 7.2, "isotopically_pure_conductivity_W_per_m_K": 7.2, "conductivity_in_100_nm_grains_W_per_m_K": 4.0, "frequency_below_which_heat_is_carried_in_100_nm_grains_cm-1": {"50%": 119, "90%": 251}, "percent_of_heat_by_the_lowest_three_branches_in_100_nm_grains": 19, "lattice_thermal_diffusivity_mm2_per_s": 4.0, "isochoric_heat_capacity_MJ_per_m3_K": 1.77, "heat_carriers": {"median_free_path_nm": 47, "median_speed_km_per_s": 3.6, "median_lifetime_ps": 13, "percent_of_heat_capacity_that_carries_half_the_heat": 0.4}, "frequency_below_which_heat_is_carried_cm-1": {"50%": 84, "90%": 234}, "percent_of_heat_by_frequency_cm-1": {"0 to 50": 43, "50 to 100": 21, "100 to 150": 12, "150 to 200": 5, "200 to 250": 12, "250 to 300": 2, "over 300": 4}, "percent_of_heat_by_branch": {"1": 21, "2": 20, "3": 5, "4": 0, "5": 0, "6": 0, "7 to 144": 54}, "modes_that_carry_the_most_heat": [{"branch": 1, "at": "q = (1/5, 0, 0)", "equivalent_wavevectors": 6, "frequency_cm-1": 30, "speed_km_per_s": 4.3, "lifetime_ps": 120, "percent_of_heat": 12.3}, {"branch": 2, "at": "q = (1/5, 0, 0)", "equivalent_wavevectors": 6, "frequency_cm-1": 30, "speed_km_per_s": 4.3, "lifetime_ps": 120, "percent_of_heat": 12.3}, {"branch": 1, "at": "q = (1/5, 1/5, 0)", "equivalent_wavevectors": 12, "frequency_cm-1": 38, "speed_km_per_s": 3.4, "lifetime_ps": 71, "percent_of_heat": 7.5}, {"branch": 2, "at": "q = (1/5, 1/5, 0)", "equivalent_wavevectors": 12, "frequency_cm-1": 41, "speed_km_per_s": 3.7, "lifetime_ps": 48, "percent_of_heat": 5.9}, {"branch": 9, "at": "q = (1/5, 1/5, 0)", "equivalent_wavevectors": 12, "frequency_cm-1": 84, "speed_km_per_s": 6.0, "lifetime_ps": 14, "percent_of_heat": 4.5}, {"branch": 3, "at": "q = (1/5, 0, 0)", "equivalent_wavevectors": 6, "frequency_cm-1": 46, "speed_km_per_s": 5.1, "lifetime_ps": 30, "percent_of_heat": 4.2}, {"branch": 9, "at": "q = (1/5, 1/5, 1/5)", "equivalent_wavevectors": 8, "frequency_cm-1": 98, "speed_km_per_s": 6.9, "lifetime_ps": 13, "percent_of_heat": 3.2}, {"branch": 56, "at": "q = (2/5, 2/5, 1/5)", "equivalent_wavevectors": 24, "frequency_cm-1": 217, "speed_km_per_s": 5.4, "lifetime_ps": 6.8, "percent_of_heat": 2.4}], "heat_capacity_weighted_anharmonic_linewidth_percent_of_frequency": 0.86, "cubic_forces_at_classical_thermal_displacements_percent_of_harmonic": 23, "four_phonon_percent_of_heat_carrying_phonons_scattering": 14, "tunnelling_percent_of_conductivity": 8}, "ground_state": {"method": "r²SCAN", "program": "dft", "energy_above_hull_meV_per_atom": 118, "magnetic_order": "none"}, "notes_on_the_results": {"notes": ["The conductivity would be 19% higher without four-phonon scattering, and unchanged in the relaxation-time approximation.", "Our own correction for the longest sound waves, which phono3py's mesh samples poorly, gives 17% of the conductivity.", "Tunnelling isn't calculated again for the mean values without four-phonon scattering, with one isotope of each element and in grains, but is held at 0.59 W/(m K).", "By the fitted force constants, the lowest optical mode at Γ is 62 cm⁻¹, with 99% of its kinetic energy on In; and the lowest mode of the waves that double the cell, at M, is 55 cm⁻¹, with 92% of its kinetic energy on In.", "A separate calculation of its harmonic spectrum, by frozen waves, found no imaginary mode at its own wavevectors.", "The remaining notes are on the crystal's structure and ground state.", "The ground state's Fermi level lies about 0.3 eV above a gap of about 1.0 eV, with 2 electrons between them for every 48 atoms."]}, "run_times": {"this_property": ["Drawing of randomly displaced supercells: 4 s on 4 vCPUs (Intel Xeon).", "r²SCAN single point, 28 runs: from 45 s (192 atoms, 4 k-points) to 4.0 min (240 atoms, 12 k-points) on 16 vCPUs (AMD EPYC), summing to 55 min.", "phono3py and FourPhonon, phonon Boltzmann transport with three-phonon scattering and randomly sampled four-phonon processes, after a fit of force constants to given forces (48 atoms, 125 three-phonon q-points): 2.8 min on 16 vCPUs (Intel Xeon).", "Together these used 15 vCPU-hours."]}}